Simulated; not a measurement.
{"material": "amorphous Ta₅₁Ti₄₉ oxide", "family": "optical oxide films and glasses", "design": {"base": "Ta", "second": "Ti", "second_percent": 49, "third": null, "third_percent": 0, "fourth": null, "fourth_percent": 0}, "nominal_atomic_percent": {"O": 69.28, "Ta": 15.67, "Ti": 15.05}, "method": "The learned potential PET-MAD-S 1.6 cooled 6 melts of about 102 atoms (starting temperature 3700 to 4200 K) at 81 to 93 K/ps, with its pressure corrected to DFT's, to 45% of their starting temperature, and then to 300 K in a few ps. r²SCAN+rVV10 then relaxed each glass's atoms and volume at 0 K. Springs kept the hot anions from pairing. So fast a quench leaves more disorder than a real glass has, and the composition may really crystallise or unmix. VASP then calculated the cells in r²SCAN+rVV10 at one k-point, without spin. A cell counts as relaxed if no force is over 0.15 eV/Å. A learned potential proposes how the ions follow a strain or a field, and directions in which it slides are pinned. That can leave one cell's modulus a fifth too high. The moduli are Voigt's averages, an upper bound. Neighbours are counted within 1.32 times the cation's usual distance to its three nearest anions, and their means are over the cations. The mean bond length averages each kind of bond's median. The formation energy is from the elements' crystals and molecules, whose runs had their own cutoff and k-meshes, with no correction. The electrons' responses are plain r²SCAN's. The spectrum is of independent electrons on a finer mesh, with the empty bands raised by HSE06's shift. Tauc's line is fitted where α is 30,000 to 200,000 per cm, and no gap is given where it ends well below the cells' lowest transitions. The index is at 633 nm, from ε∞ in a finite field, with that spectrum's dispersion.", "check_against_measurements": {"summary": "Against measurements on dense films and bulk glasses of oxides and oxynitrides, this method's mean error, and its root-mean-square error in a change, were: density 1% low and 5% (45 cases); Young's modulus 18% low and 21% (29 cases); index 1% high and 3% (34 cases); dielectric constant κ 3% low and 37% (76 cases); Tauc gap 13% low and 23% (31 cases, and 1 with no value). Over amorphous materials of all sorts, they were 1% high and 2% for 50 bond lengths, and 1% high and 13% for 53 coordination numbers. No formation energy or thermal conductivity was compared.", "properties": {"density": {"bar": "met", "least_change_taken_as_resolved": "12%"}, "Young's modulus": {"bar": "missed, with an error in a change of 21% (23% among films), against a bar of 11% and 64% for predicting no change", "least_change_taken_as_resolved": "26%"}, "refractive index": {"bar": "missed, with an error in a change of 4.1% among films, against a bar of 3.5% and 19% for predicting no change", "least_change_taken_as_resolved": "7%"}, "dielectric constant κ": {"bar": "missed, with an error in a change of 37% (45% among films), against a bar of 15% and 90% for predicting no change", "least_change_taken_as_resolved": "57%"}, "Tauc gap": {"bar": "missed, with an error in a change of 23%, against a bar of 9% and 39% for predicting no change", "least_change_taken_as_resolved": "26%"}, "mean bond length": {"bar": "missed, with an error in a change of 2.7% among films, against a bar of 2% and 22% for predicting no change", "least_change_taken_as_resolved": "4%"}, "mean coordination number": {"bar": "missed, with an error in a change of 13% (15% among films), against a bar of 10% and 69% for predicting no change", "least_change_taken_as_resolved": "17%"}}}, "density_g_per_cm3": {"mean": 6.118, "standard_error": 0.062, "cells": 6}, "youngs_modulus_gpa": {"mean": 103.71, "standard_error": 4.665, "cells": 6}, "refractive_index": {"mean": 2.244, "standard_error": 0.025, "cells": 4}, "static_dielectric_constant": {"mean": 23.119, "standard_error": 0.899, "cells": 4}, "tauc_gap_ev": {"mean": 4.187, "standard_error": 0.068, "cells": 4}, "mean_coordination": {"mean": 5.66, "standard_error": 0.056, "cells": 6}, "mean_bond_length_angstrom": {"mean": 1.944, "standard_error": 0.006, "cells": 6}, "formation_energy_ev_per_atom": {"mean": -3.137, "standard_error": 0.005, "cells": 6}, "reuss_lower_bound_on_youngs_modulus_gpa": 91.886, "neighbours": {"O": {"Ta": {"number": 1.325, "median_distance_angstrom": 1.967}, "Ti": {"number": 1.184, "median_distance_angstrom": 1.918}}, "Ta": {"O": {"number": 5.854, "median_distance_angstrom": 1.967}}, "Ti": {"O": {"number": 5.457, "median_distance_angstrom": 1.918}}}, "spectrum": {"note": "Near and below the gap it includes the defect states that so fast a quench leaves.", "photon_energy_ev": [3.2, 3.7, 4.2, 4.7, 5.2, 5.7, 6.2, 6.7, 7.2], "epsilon_2": [0.0, 0.0, 0.035, 0.898, 3.145, 5.2, 5.976, 6.053, 5.651]}, "notes_on_the_results": {"remarks": ["HSE06's highest filled and lowest empty levels at Γ, which may be a defect's, lie 4.24, 4.46, 4.10, 4.17 eV apart in the cells. It puts the six levels on each side of the gap 1.18 eV further apart, on average, than r²SCAN does.", "Tauc's line is fitted to the cells' mean r²SCAN spectrum of independent electrons, raised by that much, where α is 30,000 to 200,000 cm⁻¹. α first reaches 10,000 cm⁻¹ at 4.40 eV and 100,000 cm⁻¹ at 4.80 eV.", "The cells' own indices are 2.215, 2.218, 2.223, 2.319, and those cells' mean density is 6.099 g/cm³."]}, "run_times": ["melt and quench on the learned potential PET-MAD-S 1.6 (with VASP's single points, to correct its pressure), 6 runs (101 to 104 atoms): 4,093 to 9,217 s each on 4 vCPUs (AMD EPYC, Intel Xeon).", "r²SCAN+rVV10 relaxation in VASP, 6 runs (101 to 104 atoms): 689 to 3,363 s each on 16 vCPUs (AMD EPYC, Intel Xeon).", "r²SCAN response to a field in VASP, 4 runs (101 to 104 atoms): 1,064 to 3,277 s each on 16 vCPUs (AMD EPYC).", "r²SCAN+rVV10 force constants in VASP, 4 runs (101 to 104 atoms): 626 to 961 s each on 16 vCPUs (AMD EPYC, Intel Xeon).", "r²SCAN+rVV10 elastic constants in VASP, 6 runs (101 to 104 atoms): 950 to 1,346 s each on 16 vCPUs (AMD EPYC, Intel Xeon).", "HSE06 levels in VASP, 4 runs (101 to 104 atoms): 189 to 251 s each on 16 vCPUs (AMD EPYC, Intel Xeon).", "r²SCAN optical spectrum in VASP, 4 runs (101 to 104 atoms): 544 to 967 s each on 16 vCPUs (AMD EPYC, Intel Xeon)."]}